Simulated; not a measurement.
{"formula": "C10H14N2O4S", "space_group": "P-1", "property": "refractive index and optical absorption", "method": {"name": "r²SCAN+rVV10 by independent particles, moved to HSE06's gap, without excitons, local fields, phonons or spin–orbit coupling", "program": "dft", "known_error": "In our tests on three crystals of molecules or rare-gas atoms the refractive index was 6 to 9% too high, partly because their relaxed cells are denser than the measured ones."}, "notes": ["Local fields, which are strong in a molecule or a molecular ion, would lower the index most along its bonds, and can halve the birefringence, though they hardly changed a carbonate's.", "The onsets rest on HSE06's gap, which is too narrow in such crystals, and leave out excitons, which lower a real edge and so take back much of that error, or reverse it. In our two tests, that gap lay 0.3 and 0.4 eV above the measured edge of absorption.", "Coordinates of k are in the reciprocal axes of the conventional cell.", "The remaining notes are on the crystal's structure and ground state.", "In a crystal of molecules, the gap in r²SCAN+rVV10 was typically 35 to 45% narrower than by G₀W₀ in our tests."], "caution": "Some of these results are doubtful; see the notes after them.", "values": {"refractive_index_at_long_wavelengths": 1.7, "electronic_permittivity": 2.88, "refractive_index_at_589_nm": 1.74, "refractive_index_at_589_nm_by_polarisation": {"at 47° from c": 1.5, "at 42° from b": 1.78, "at 29° from a": 1.91}, "birefringence_at_long_wavelengths": 0.346, "birefringence_at_589_nm": 0.407, "abbe_number": 22, "onset_of_direct_absorption_at_1_per_μm_eV": 4.14, "onset_above_band_gap_eV": 0.02, "onset_of_direct_absorption_at_10_per_μm_eV": 4.15, "direct_absorption_at_589_nm_per_μm": 0, "efficiency_of_an_ideal_solar_cell_0.5_μm_thick_by_direct_absorption_percent": 0.0}, "structure": {"cell": {"a": 6.759, "b": 9.152, "c": 10.429, "alpha": 71.15, "beta": 77.8, "gamma": 78.07}, "sites": [["C", "2i", 0.0134, 0.3495, 0.294], ["C", "2i", 0.0145, 0.6659, 0.3111], ["C", "2i", 0.1663, 0.8669, 0.6546], ["C", "2i", 0.2057, 0.5532, 0.2832], ["C", "2i", 0.2198, 0.193, 0.0157], ["C", "2i", 0.2932, 0.5888, 0.132], ["C", "2i", 0.3515, 0.0506, 0.6254], ["C", "2i", 0.3646, 0.5503, 0.3675], ["C", "2i", 0.4358, 0.9392, 0.7308], ["C", "2i", 0.4057, 0.0517, 0.1983], ["H", "2i", 0.045, 0.3628, 0.5794], ["H", "2i", 0.0636, 0.1345, 0.4475], ["H", "2i", 0.1049, 0.334, 0.7446], ["H", "2i", 0.0568, 0.7826, 0.2786], ["H", "2i", 0.085, 0.1416, 0.0753], ["H", "2i", 0.1836, 0.5829, 0.0716], ["H", "2i", 0.1784, 0.3157, 0.9626], ["H", "2i", 0.2972, 0.1286, 0.9429], ["H", "2i", 0.3021, 0.5196, 0.4766], ["H", "2i", 0.332, 0.7069, 0.0971], ["H", "2i", 0.4327, 0.5084, 0.115], ["H", "2i", 0.397, 0.1649, 0.5758], ["H", "2i", 0.4087, 0.6663, 0.3365], ["H", "2i", 0.5, 0.4662, 0.3506], ["O", "2i", 0.0828, 0.5712, 0.7978], ["O", "2i", 0.1593, 0.389, 0.3378], ["O", "2i", 0.3273, 0.9366, 0.2181], ["O", "2i", 0.3586, 0.1892, 0.1043], ["N", "2i", 0.0208, 0.8001, 0.631], ["N", "2i", 0.2003, 0.0101, 0.5821], ["S", "2i", 0.3194, 0.7734, 0.7793]], "relaxed_in": "r²SCAN+rVV10", "starting_structure": "a measured one from the Crystallography Open Database"}, "ground_state": {"method": "r²SCAN+rVV10", "program": "dft", "energy_above_hull_meV_per_atom": 182, "magnetic_order": "none"}, "notes_on_the_results": {"notes": ["Every transition is moved up by 0.79 eV, which makes the least direct gap 4.14 eV, as in HSE06. That is also its band gap, to within 0.02 eV.", "The transition across r²SCAN+rVV10's least direct gap, at the zone-boundary point k = (0, 0.5, 0), is allowed: its Kane energy 2|p|²/m is 1.45 eV, as a mean over polarisations.", "Some polarisation reaches 1 per μm at 4.14 eV, but from 4.76 to 5.31 eV none does, and only at 5.61 eV do they all. The first polarisation lies at 31° from a and the last at 46° from a, 71° apart. In between, the strongest absorption falls back to 0.00 per μm, at 4.76 eV.", "Up to 11 eV, the mean ε₂, smoothed by 0.1 eV, has 5 peaks, of which the lowest in energy and the most prominent are 4.2 at 4.3 eV, 2.4 at 5.7 eV, 1.8 at 7.1 eV and 1.8 at 7.7 eV.", "A weaker band lies below the main absorption, and the onset at 1 per μm may be either's.", "The remaining notes are on the crystal's structure and ground state.", "Its volume ends 8% smaller than in the measured structure from which it began. The calculation leaves out thermal and zero-point expansion."]}, "run_times": {"this_property": ["HSE06 single point with band energies (62 atoms, 12 k-points, bands at 7 k-points): 51 s on 16 vCPUs (Intel Xeon).", "r²SCAN+rVV10 single point with independent-particle optics (62 atoms, 36 k-points, 240 bands, k·p interpolation between the k-points): 36 s on 16 vCPUs (AMD EPYC).", "r²SCAN+rVV10 single point with independent-particle optics (62 atoms, 36 k-points, 1 k-point for the optics, 86 empty bands): 29 s on 16 vCPUs (AMD EPYC).", "Together these used 31 vCPU-minutes."]}}